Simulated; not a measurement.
{"formula": "ZnTiF6", "space_group": "R-3", "property": "point defect", "of": {"defect": "interstitial Zn"}, "method": {"name": "r²SCAN supercell at one k-point, searched from several starting structures in PBEsol, corrected for its size, and set against HSE06's band edges", "program": "VASP 6.6.1, with our DFT code for the band edges and the permittivity, and pydefect 0.10.1 for the correction"}, "notes": ["Charges from +2 to 0 were calculated, in a supercell of 64 atoms whose images lie 10.3 Å apart. There, at one mean-value k-point, away from Γ, VASP relaxed seven defect structures with PBEsol, and then, with r²SCAN, the best at each charge that the defect held. A relaxation stops, often at its first step in the second functional, once it is predicted to gain under 4 meV more in the first or 8 meV in the second, and that gain is counted. One that runs out of steps may have up to 50 meV left. The size correction (after Kumagai and Oba) uses a static permittivity of 8.3 to 9.2 by axis.", "Only its likeliest places were calculated, so a lower one may have been missed. Only the nearest neighbours are listed, so longer bonds may be left out.", "The remaining notes are on the crystal's structure and ground state.", "The gap of a halide in r²SCAN is typically 25 to 35% too narrow, by our tests."], "caution": "Some of these results are doubtful; see the notes after them.", "structure": {"cell": {"a": 5.147, "c": 13.513}, "sites": [["Zn", "3a", 0, 0, 0], ["Ti", "3b", 0, 0, 0.5], ["F", "18f", 0.0135, 0.4004, 0.2468]], "relaxed_in": "r²SCAN", "starting_structure": "a calculated one from the Materials Project"}, "values": {"stable_charges": null, "transition_levels": null, "formation_energy_with_fermi_level_at_valence_band_top_eV": null, "formation_energy_with_fermi_level_in_mid_gap_eV": null}, "ground_state": {"method": "r²SCAN", "program": "our DFT code", "energy_above_hull_meV_per_atom": 0, "magnetic_order": "none"}, "notes_on_the_results": {"notes": ["The band edges are HSE06's, by our DFT code, 6.5 eV apart. Aligned by the mean electrostatic potential, HSE06's valence-band top lies 1.31 eV below r²SCAN's, and its conduction-band bottom 0.67 eV above r²SCAN's, whose gap is 4.56 eV with the supercell's settings. Unless it is said below, a deep level stays put while those edges move, so its depth changes by that edge's shift.", "The defect's levels aren't settled, since at a charge of +1 a run didn't finish or didn't settle.", "The study goes on without counting those runs of the defect, so none of the numbers below is settled. As the Fermi level rises through the gap, the defect's charge goes from +2 to +1, then 0. (+2/+1) lies 3.78 eV above the valence-band top and 2.76 eV below the conduction-band bottom: its electron traps itself on a single Ti (one with 6 F neighbours). That comes from the closed shell's own orbital, counted from the band edge, which avoids the self-interaction that spreads such a carrier. This level moves with that edge, so HSE06's shift is no part of its depth. (+1/0) isn't settled: at a charge of 0, a further electron may well be held like the one before it, but this method can't show by how much. It isn't known whether the defect can turn negative.", "At a charge of +2, it has 6 F at 1.97 to 2.18 Å. At a charge of +1 the defect has the trapped electron. 88% of its orbital is on one Ti. The Ti's 6 bonds to F, of 1.82 to 1.97 Å, lengthen by between 0.04 and 0.13 Å.", "Formation energy, not settled: −2.73 eV with the Fermi level in mid-gap (−9.28 eV at the valence-band top and 0.80 eV or less at the conduction-band bottom), under the conditions of growth that favour the defect most, with a chemical potential, counted from the element at 0 K, of 0.00 eV for Zn, in equilibrium with elemental Zn. Under the conditions that favour it least, it costs 5.98 eV more. Where the energy is below zero, the defect would form until it had moved the Fermi level.", "At a charge of +1 the defect can capture a hole from the valence-band top, which frees 3.78 eV. Its luminescence isn't settled, since its levels aren't, so these numbers are only for information. The atoms then move, by 2.1 amu^½ Å in mass-weighted distance, and give 1.01 eV to phonons, so the emission peaks at 2.77 eV. Of that relaxation, 0.30 eV is the correction for the cell's size, mostly for the ions' polarisation beyond it. The motion and its forces are only those within the cell. By the forces that set off that motion, the phonons' mean energy is 63 meV, and so the Huang–Rhys factor is 16. That makes the band 0.59 eV wide at half its height in the cold, and 0.65 eV at 300 K. The two states' parabolas cross 1.9 eV up, which is the classical barrier to capture without light. Any error in HSE06's gap passes into these energies.", "These further numbers aren't settled. By r²SCAN's own states, at +2 and 0, without the trapped one, (+2/0) lies 1.30 eV below the conduction-band bottom.", "The remaining notes are on the crystal's structure and ground state.", "An estimate puts this formula's other structure higher. It rests on a stored DFT result in ABINIT's r²SCAN, shifted by a fit to the scale of our DFT code's r²SCAN. Only the shift depends on a structure that a learned potential relaxed."], "on_the_method": {"known_error": "This sort of defect wasn't checked systematically, but donors' levels deeper than 0.1 eV were 0.4 eV from measured ones on average, and anion vacancies' 0.6 eV; formation energies were 0.5 eV off for Schottky and Frenkel pairs, nearly all in halides, and a like calculation of neutral oxygen vacancies was 0.8 eV off."}}, "run_times": {"this_property": ["Our DFT code, r²SCAN single point (8 atoms, 98 k-points): 4 s on 4 vCPUs (AMD EPYC).", "Our DFT code, HSE06 single point (8 atoms, 4×4×4 k-mesh): 8 s on 16 vCPUs (AMD EPYC).", "Our DFT code, r²SCAN single point with band energies (8 atoms, 6×6×6 k-mesh, bands at 4 k-points): 6 s on 4 vCPUs (Intel Xeon).", "Our DFT code, r²SCAN DFPT Γ-point phonons, permittivity and Born charges with their ground state (8 atoms, 98 k-points, further k-points of its own for the field's response): 15 s on 16 vCPUs (AMD EPYC).", "pydefect, finite-size charge corrections, 11 runs: 2 to 3 s each on 4 vCPUs (AMD EPYC), summing to 23 s.", "Its runs, timed or not, include those on the perfect crystal, and any on an element, but not those behind its hull of competing phases."]}}